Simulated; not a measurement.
{"fragment": "CH2CH", "formula": "C2H3", "face": "IrAl(110)", "about": "Part of a network of reactions for the thermal atomic layer deposition of IrAl on itself. The slab was cut from the crystal at rev-vdW-DF2's lattice (a = 3.006 Å), and is 6.5 Å thick, with its lowest 50% of atoms held and Al and Ir outermost. In rev-vdW-DF2 it had the lowest surface energy, by only 1 to 3%, of 8 endings of 5 low-index faces that aren't polar, each in its smallest cell, at chemical potentials midway between those of the film's equilibria with its two neighbouring solids. In rev-vdW-DF2's tests of this slab with Cl, CO and an adatom, a finer k-mesh than the energies' moved an energy of adsorption by up to 0.04 eV (2.2%), a wider cell (where the site was the same) by 0.02 eV (1.0%), and more held layers by 0.08 eV (4.1%), where the percentages are of those energies' mean size.", "method": "Plane-wave PAW DFT. rev-vdW-DF2 made the structures and vibrations, from starts that learned potentials proposed, and r²SCAN+rVV10, optB88-vdW and RPBE are single points on those structures. optB88-vdW is close kin to rev-vdW-DF2, so their agreement shows little, and RPBE has no dispersion, so it binds large fragments too weakly. A star marks what is adsorbed. Each fragment is alone in its cell on a clean face, where a film that grows is crowded and rough. Energies are electronic, with no zero-point energy unless they say so. The slab is Al32Ir32, with its lowest 32 atoms held, in a cell of 1.02 nm² by 22.5 Å, with a dipole correction. Its k-mesh is 2×2 shifted for structures and 3×3 for energies, which are extrapolated from a Gaussian smearing of 0.2 eV. Each energy had a search for lower electronic states. rev-vdW-DF2's also tested for a magnet, and the other methods have spin only where it found one. Free molecules and solids were relaxed in rev-vdW-DF2 too, in cells and meshes of their own, and each method has one cutoff for them and the slab. Atoms count as bonded within 1.22 times the sum of their covalent radii plus 0.1 Å, and hollows of different stacking aren't told apart. Wavenumbers are with the slab held still, so by the reduced mass the stretch of a bond to one of its atoms is too low, by up to about half where that atom is much the lighter.", "search": "The learned potential PET-MAD relaxed 40 starts, which were made by docking it at random sites. It then tried 16 changes to the lowest. Another learned potential relaxed 96 more starts. DFT relaxed 5 of the proposed structures.", "known_errors": ["Against 9 binding energies of H, O and small molecules on Ru, Rh and Ir, derived from measurements, the mean absolute error was 0.33 eV (29% of the mean size) in rev-vdW-DF2, 0.49 (43%) in r²SCAN+rVV10, 0.33 (29%) in optB88-vdW and 0.29 (25%) in RPBE. In rev-vdW-DF2, all of them were too strong. RPBE's error is mostly that of NH₃ and two alkanes, which it binds too weakly or not at all. In rev-vdW-DF2, 7 differences between them of over 0.2 eV (0.61 on average) were 25% off, and 100% had the right sign. So rev-vdW-DF2 missed our pass mark (0.2 eV and 25%, with differences under 50% off and 85% right in sign). Trends between faces are barely tested. No measured case had a halogen, a precursor or a large ligand, or was on Mo or a compound.", "A random 75 early fragments were searched again, about three times as hard and from another seed. In rev-vdW-DF2 that found a state over 0.1 eV lower (3% of a mean formation energy) in 6 of them, by at most 0.8 eV. The larger ones among them had had about 50 to 65 starts on PET-MAD, where later ones have 112."], "formation_energy_eV": {"reaction": "2 CH4(g) → CH2CH* + 2.5 H2(g)", "rev-vdW-DF2": 1.68, "r²SCAN+rVV10": 1.76, "optB88-vdW": 1.79, "RPBE": 2.39, "range": "0.71 eV, 37% of their mean size (0.11 eV without RPBE)", "signs": "agree"}, "in_rev-vdW-DF2": {"bonded": "C to 1 Al and 2 Ir; C to 1 Ir", "bonds_to_the_slab_Å": {"C1–Ir(s)": [2.08, 2.25], "C1–Al(s)": [2.3], "C3–Ir(s)": [2.21]}, "own_bonds_Å": {"C1–H2": 1.12, "C1–C3": 1.44, "C3–H4": 1.1, "C3–H5": 1.1}, "bader_charge_e": -0.52, "bader_charges_e": {"C1": -0.45, "H2": -0.01, "C3": -0.11, "H4": 0.04, "H5": 0.01}, "work_function_eV": {"clean": 5.22, "with_it": 4.84}, "d_band_centre_of_the_bonded_atoms_when_clean_eV": -1.69, "largest_move_of_a_slab_atom_Å": 0.18, "wavenumbers_cm-1": "136 252 287 405 513 763 850 955 975 1152 1220 1446 2771 2969 3044", "poses_and_their_eV_above_it_on_the_structures_mesh": [["C to 1 Al and 2 Ir; C to 1 Ir", 0.0], ["C to 1 Al and 2 Ir; H to 1 Ir; C to 1 Ir", 0.42], ["C to 1 Al and 1 Ir (×2); H to 1 Ir", 0.44], ["C to 1 Al and 1 Ir", 0.48]], "structure_Å": "C1 0.00 0.00 1.40; H2 0.81 -0.59 1.90; C3 -0.16 1.30 2.00; H4 0.59 1.64 2.73; H5 -1.16 1.66 2.24; Al(s) 1.49 -0.85 -0.12; Ir(s) 0.47 1.61 -0.09; Ir(s) -1.23 -0.69 -0.12"}, "run_times": ["a search for a fragment's poses with the learned potential PET-MAD (69 atoms): 208 s on 16 vCPUs (Intel Xeon).", "relaxations with a learned potential, and not DFT (69 atoms): 12 s on one shared H100.", "rev-vdW-DF2 relaxation of a slab, 6 runs (64 to 69 atoms): 18 to 317 s each on 16 vCPUs (AMD EPYC, Intel Xeon).", "rev-vdW-DF2 single point on a slab, with a search for lower electronic states, 3 runs (64 to 69 atoms): 18 to 173 s each on 16 vCPUs (AMD EPYC).", "r²SCAN+rVV10 single point on a slab, with a search for lower electronic states, 2 runs (64 to 69 atoms): 67 to 90 s each on 16 vCPUs (AMD EPYC).", "optB88-vdW single point on a slab, with a search for lower electronic states, 2 runs (64 to 69 atoms): 24 to 72 s each on 16 vCPUs (AMD EPYC, Intel Xeon).", "RPBE single point on a slab, with a search for lower electronic states, 2 runs (64 to 69 atoms): 18 to 21 s each on 16 vCPUs (AMD EPYC).", "rev-vdW-DF2 force constants of an adsorbate by finite differences in the DFT code (69 atoms): 490 s on 16 vCPUs (AMD EPYC)."]}